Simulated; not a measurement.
{"formula": "Pa2MgSb2N2", "space_group": "C2/m", "property": "refractive index and optical absorption", "method": {"name": "r²SCAN by independent particles, moved to HSE06's gap, without excitons, local fields, phonons or spin–orbit coupling", "program": "dft", "known_error": "In our tests on 54 crystals with direct gaps over 1.2 eV, it missed the refractive index measured below the gap by 3% on average, while Abbe numbers were about a quarter too high, and absorption near the edge was often only half the measured."}, "notes": ["The onsets share the error of HSE06's gap. In our three tests on gaps that end in an empty f level, HSE06 without spin–orbit coupling lay 0 to 1.1 eV above the measured optical gap.", "The remaining notes are on the crystal's structure and ground state.", "Few compounds of Pa have been made, so a missing competing phase is likelier than usual.", "The ground state's two gaps alone don't show whether spin–orbit coupling has inverted the bands."], "caution": "Some of these results are doubtful; see the notes after them.", "values": {"refractive_index_at_long_wavelengths": 4.58, "electronic_permittivity": 21.0, "refractive_index_at_589_nm": 3.78, "refractive_index_at_589_nm_by_polarisation": {"along b": 3.31, "at 4° from a": 4.03, "nearly perpendicular to the ab plane": 3.98}, "birefringence_at_long_wavelengths": 0.325, "birefringence_at_589_nm": 0.72, "abbe_number": null, "onset_of_direct_absorption_at_1_per_μm_eV": 0.72, "onset_above_band_gap_eV": 0.29, "onset_of_direct_absorption_at_10_per_μm_eV": 1.05, "direct_absorption_at_589_nm_per_μm": 49, "efficiency_of_an_ideal_solar_cell_0.5_μm_thick_by_direct_absorption_percent": 9.6}, "structure": {"cell": {"a": 11.583, "b": 3.939, "c": 7.416, "beta": 122.72}, "sites": [["Pa", "4i", 0.1946, 0, 0.7683], ["Mg", "2a", 0, 0, 0], ["Sb", "4i", 0.4305, 0, 0.6561], ["N", "4i", 0.2074, 0, 0.08]], "relaxed_in": "r²SCAN", "starting_structure": "a calculated one from the Alexandria database"}, "ground_state": {"method": "r²SCAN", "program": "dft", "energy_above_hull_meV_per_atom": 39, "magnetic_order": "none"}, "notes_on_the_results": {"notes": ["Every transition is moved up by 0.24 eV, which makes the least direct gap 0.46 eV, as in HSE06. The band gap in HSE06 is 0.42 eV, and without phonons nothing is absorbed between the two.", "The transition across r²SCAN's least direct gap, at Γ, is weak: its Kane energy 2|p|²/m is 0.03 eV, as a mean over polarisations. No transition at that point up to 3.0 eV higher has a mean Kane energy of 1 eV.", "Some polarisation reaches 1 per μm at 0.70 eV, and at 0.91 eV all of them do, a spread of 0.21 eV. The first polarisation lies along b and the last nearly perpendicular to the bc plane, 90° apart.", "Up to 7 eV, the mean ε₂, smoothed by 0.1 eV, has a peak of 21 at 1.7 eV.", "Light of 589 nm lies above the direct gap, so the index there is the real part of a complex one, which we haven't tested and which can change fast with the wavelength. The mean index doesn't rise from 656 nm to 486, where it is 4.08 and 3.52, so it has no Abbe number.", "Sunlight (AM1.5G) offers 66.8 mA/cm² above the band gap of 0.42 eV, of which a film 500 nm thick on a mirror, with no reflection at its front, absorbs 60.3. With only the radiative loss of a perfect absorber with that gap, a film's efficiency would be 9.6%. That is as uncertain as the absorption near the edge.", "The shift exceeds the gap that it corrects, so the strength of the absorption near the edge is uncertain. If p, d or f levels of Pa and Sb form a band edge, spin–orbit coupling mixes them, which can brighten a weak or forbidden transition, though not one that parity forbids, and can shrink the spread between polarisations. r²SCAN misplaces the f levels of Pa, so the transitions from or to them are unreliable.", "Spin–orbit coupling, which is left out, narrows the least direct gap by 0.14 eV, and may move the onsets by as much. A solar cell's efficiency could be far from this one.", "Spin–orbit coupling may invert these bands, which would make this spectrum's edge false.", "The remaining notes are on the crystal's structure and ground state.", "In r²SCAN, a gap as narrow as this crystal's is often half the real one, or less."]}, "run_times": {"this_property": ["HSE06 single point with band energies, 2 runs (7 atoms, 108 k-points): 1.9 min (bands at 5 k-points) and 2.5 min (bands at 8 k-points) on 16 vCPUs (Intel Xeon).", "HSE06 single point (7 atoms, 108 k-points): 32 s on 16 vCPUs (Intel Xeon).", "r²SCAN single point with independent-particle optics (7 atoms, 225 k-points, 90 bands, k·p interpolation between the k-points): 2.1 min on 4 vCPUs (Intel Xeon).", "r²SCAN single point with independent-particle optics (7 atoms, 225 k-points, 1 k-point for the optics, 34 empty bands): 26 s on 4 vCPUs (Intel Xeon).", "Together these used 89 vCPU-minutes."]}}